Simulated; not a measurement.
{"formula": "NaYRuH6", "space_group": "F-43m", "property": "point defect", "of": {"defect": "Mg on Na's site"}, "method": {"name": "DD-RSH-CAM supercell at one k-point, with the atoms held where r²SCAN left them after a search in PBEsol, and corrected for its size", "program": "VASP 6.6.1, with our DFT code for the band gap and the permittivities, and pydefect 0.10.1 for the correction", "known_error": "Seventeen donors' levels were 0.19 eV from measured ones on average, but the six deeper than 0.1 eV were 0.4 off and the worst 1.7."}, "notes": ["Charges from +1 to −1 were calculated, in a supercell of 72 atoms whose images lie 9.9 Å apart. There, at one mean-value k-point, away from Γ, VASP relaxed ten defect structures with PBEsol, and then, with r²SCAN, the best at each charge that the defect held. A relaxation stops, often at its first step in the second functional, once it is predicted to gain under 4 meV more in the first or 8 meV in the second, and that gain is counted. One that runs out of steps may have up to 50 meV left. The size correction (after Kumagai and Oba) uses a static permittivity of 11.8.", "Only the nearest neighbours are listed, so longer bonds may be left out.", "A shallow level's depth isn't the hybrid's own, since the model takes its mass and permittivity from the study in r²SCAN.", "The remaining notes are on the crystal's structure and ground state.", "The gap in r²SCAN is typically 20 to 30% too narrow, by our tests."], "caution": "Some of these results are doubtful; see the notes after them.", "values": {"host_band_gap_eV": 5.07, "stable_charges": [1, 0], "transition_levels": [{"charges": "+1/0", "above_valence_band_eV": 5.01, "below_conduction_band_eV": 0.07, "kind": "shallow donor"}]}, "structure": {"cell": {"a": 6.994}, "sites": [["Na", "4a", 0, 0, 0], ["Y", "4b", 0.5, 0.5, 0.5], ["Ru", "4c", 0.25, 0.25, 0.25], ["H", "24g", 0.0075, 0.25, 0.25]], "relaxed_in": "r²SCAN", "starting_structure": "a calculated one, made by putting other elements into a structure from the Materials Project or the Crystallography Open Database and relaxing it with the learned potential PET-OMat"}, "ground_state": {"method": "r²SCAN", "program": "our DFT code", "energy_above_hull_meV_per_atom": 0, "magnetic_order": "none"}, "notes_on_the_results": {"notes": ["VASP then ran DD-RSH-CAM on two of the defect's structures and on the perfect cell, with the atoms held. Those are the states that were stable in r²SCAN or might become so, and the hybrid hasn't tested any other charge. The valence-band top is the perfect cell's highest level, moved by r²SCAN's step from its k-point to the true top, and the gap of 5.1 eV is DD-RSH-CAM's by our DFT code. DD-RSH-CAM's share of exact exchange falls from 100% at short range to 20% at long range, which is the inverse of the crystal's electronic permittivity, and is half way between at 0.4 Å. Where a band edge is made of d levels whose shell isn't full, DD-RSH-CAM's gap can be far too wide: by 1 to 3 eV in the monoxides from MnO to NiO (Liu et al., 2020, J. Phys.: Condens. Matter 32, 015502). In our tests it is 0.7 eV too wide in TiO₂, whose shell is empty, and in LiCoO₂, whose cobalt has no moment, it is 6.5 eV where HSE06 gives 4.2.", "As the Fermi level rises through the gap, the defect's charge goes from +1 to 0. (+1/0) is shallow: no deeper state of its electron was found, and a hydrogen-like model with a calculated band mass of 0.66 free-electron masses binds it by roughly 0.065 eV. No negative state was found to be stable in the gap.", "Counting from the valence-band top, the study from r²SCAN's energies, in HSE06's gap of 3.9 eV, has (+1/0) shallow, about 0.065 eV from the conduction-band bottom by a hydrogen-like model.", "At a charge of +1, it has 12 H at 2.41 to 2.45 Å, where Na had 12 H at 2.47 Å.", "In DD-RSH-CAM some of the charge is in a band at a charge of 0, so that state is left out.", "This method can miss carriers that trap themselves on low-spin Co in its oxides, so it may miss one on Ru here, and a shallow level may in truth be deep. At a charge of −1 the extra electrons spread widely from each of the search's usual starting structures that settled in PBEsol, whose conduction band lies too low. So four distorted starting structures were relaxed again at a k-point where that band lies 0.33 eV higher. None gave a settled structure with those electrons localised in the gap. A DX centre isn't ruled out.", "These further numbers aren't settled. A state at a charge of 0 isn't counted, since some of the charge is in a band. If it is counted, then by DD-RSH-CAM's own states, at +1 and 0, (+1/0) lies 0.32 eV below the conduction-band bottom. The energy of so spread an electron depends on the cell. At its one k-point, the perfect crystal's lowest empty level lies 0.40 eV above the conduction-band bottom, and the electron gains up to 0.42 eV by exchange with itself."]}, "run_times": {"this_property": ["Our DFT code, r²SCAN DFPT permittivity and Born charges with their ground state (9 atoms, 6×6×6 k-mesh, further k-points of its own for the field's response): 5 s on 4 vCPUs (AMD EPYC).", "Our DFT code, RPA@r²SCAN dielectric matrix at one q-point with its ground state (9 atoms, 2×2×2 k-mesh, 768 empty bands, 150 eV screening cutoff): 12 s on 4 vCPUs (Intel Xeon).", "Our DFT code, DD-RSH-CAM single point (9 atoms, 5×5×5 k-mesh): 11 s on 16 vCPUs (Intel Xeon).", "Our DFT code, DD-RSH-CAM's screened stand-in single point with band energies (9 atoms, 5×5×5 k-mesh, bands at 3 k-points): 27 s on 16 vCPUs (Intel Xeon).", "Our DFT code, r²SCAN single point (9 atoms, 5×5×5 k-mesh): 5 s on 4 vCPUs (Intel Xeon).", "Our DFT code, HSE06 single point with band energies (9 atoms, 5×5×5 k-mesh, bands at 3 k-points): 11 s on 16 vCPUs (Intel Xeon).", "Our DFT code, r²SCAN single point with band energies (9 atoms, 6×6×6 k-mesh, bands at 4 k-points): 8 s on 4 vCPUs (Intel Xeon).", "Our DFT code, r²SCAN DFPT Γ-point phonons, permittivity and Born charges with their ground state (9 atoms, 6×6×6 k-mesh, further k-points of its own for the field's response): 20 s on 16 vCPUs (Intel Xeon).", "pydefect, finite-size charge corrections, 10 runs: 2 to 3 s each on 4 vCPUs (AMD EPYC), summing to 25 s.", "Its runs, timed or not, include those on the perfect crystal, and the semilocal search for the defect's structures."]}}